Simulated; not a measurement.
{"formula": "YNi2Al3", "space_group": "P6/mmm", "property": "relaxed structure and formation energy", "method": {"name": "r²SCAN", "program": "dft", "known_error": "On alloys and other crystals with few anions or none in our tests, it missed measured formation enthalpies by 0.05 eV per atom and volumes by 1.5% on average."}, "notes": ["A learned potential took the relaxation's first steps, and DFT finished it. No distortion of lower symmetry was looked for, except any that an order of spins or orbitals brings, so the crystal may be unstable against one.", "The hull is built from a list of measured and predicted phases of these elements, in the same method. Most of those were relaxed by a learned potential and then loosely by DFT, which in a few left the potential's cell as it was.", "In our tests the cohesive energies of 22 transition metals missed by 0.4 eV per atom on average, and a compound carries its elements' errors in proportion.", "The states at the Fermi level are averaged over about 0.1 eV.", "A label such as Y1 counts that element's sites, in the structure's order.", "The formation energy is relative to hcp Y (ferromagnetic in r²SCAN, unlike the real metal; the moments lower it by about 40 meV per atom), ferromagnetic fcc Ni and fcc Al.", "The relaxed crystal is itself among the listed phases, one from the Materials Project."], "values": {"formation_energy_eV_per_atom": -0.686, "energy_above_hull_meV_per_atom": 0, "cohesive_energy_eV_per_atom": 4.72, "band_gap_eV": 0.0, "states_at_fermi_level_per_eV_per_atom": 0.36, "unenhanced_sommerfeld_coefficient_mJ_per_K2_per_mol_of_atoms": 0.85, "density_g_per_cm3": 5.07, "volume_Å3_per_atom": 15.68, "magnetic_order": "none", "dimensions_of_bonding": 3, "is_polar": false, "nearest_neighbours_Å": {"Ni–Al": 2.47, "Y–Ni": 2.81}, "neighbours": {"Y1": "6 Ni at 2.81 Å and 12 Al at 3.35 Å", "Y2": "6 Ni at 3.12 Å and 12 Al (6 at 3.17 and 6 at 3.29 Å)", "Ni": "6 Al (4 at 2.47 and 2 at 2.49 Å), 2 Ni at 2.81 Å and 3 Y (1 at 2.81 and 2 at 3.12 Å)", "Al1": "4 Ni at 2.49 Å, 4 Al at 2.72 Å and 4 Y at 3.29 Å", "Al2": "4 Ni at 2.47 Å, 4 Al (2 at 2.67 and 2 at 2.72 Å) and 4 Y (2 at 3.17 and 2 at 3.35 Å)"}, "lowest_mixture_of_other_formulas": [{"formula": "YNiAl2", "space_group": "Cmcm", "share_of_atoms": 0.667, "formation_energy_eV_per_atom": -0.681, "structure_is_from": "the Materials Project"}, {"formula": "NiAl", "space_group": "Pm-3m", "share_of_atoms": 0.333, "formation_energy_eV_per_atom": -0.676, "structure_is_from": "the Materials Project"}], "energy_above_that_mixture_meV_per_atom": -7}, "structure": {"cell": {"a": 8.979, "c": 4.042}, "sites": [["Y", "1a", 0, 0, 0], ["Y", "2d", "1/3", "2/3", 0.5], ["Ni", "6l", 0.1808, 0.3616, 0], ["Al", "3f", 0.5, 0, 0], ["Al", "6k", 0.297, 0, 0.5]], "relaxed_in": "r²SCAN", "before_relaxation": {"source": "a calculated one from the Materials Project", "space_group": "P6/mmm", "cell": {"a": 8.979, "c": 4.037}, "sites": [["Y", "1a", 0, 0, 0], ["Y", "2d", "1/3", "2/3", 0.5], ["Ni", "6l", 0.1812, 0.3624, 0], ["Al", "3f", 0.5, 0, 0], ["Al", "6k", 0.2967, 0, 0.5]]}}, "notes_on_the_results": {"notes": ["Another structure of this formula, in space group P6/mmm too but with its atoms arranged differently, lies 25 meV per atom above the crystal.", "No lower state came from starting with parallel spins."]}, "run_times": {"relaxation_and_ground_state": ["r²SCAN single point, 4 runs (18 atoms): from 10 s (144 k-points, light settings) to 82 s (144 k-points, spin-polarised, light settings) on 4 vCPUs (Intel Xeon), summing to 3.3 min.", "r²SCAN single point (18 atoms, 432 k-points): 8 s on 16 vCPUs (AMD EPYC).", "r²SCAN relaxation (18 atoms, 225 k-points, 3 steps): 16 s on 16 vCPUs (AMD EPYC).", "r²SCAN single point with band energies (18 atoms, 250 k-points, bands at 98 k-points): 20 s on 16 vCPUs (Intel Xeon).", "Together these used 25 vCPU-minutes."]}}